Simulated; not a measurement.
{"material": "amorphous Ti₅₃Al₄₇ oxide", "nominal_atomic_percent": {"Al": 17.0, "O": 63.83, "Ti": 19.17}, "how_its_cells_were_made": "The learned potential PET-MAD-S 1.6 cooled 6 melts of about 100 atoms (starting temperature 3100 to 3300 K) at 68 to 73 K/ps, with its pressure corrected to DFT's, to 45% of their starting temperature, and then to 300 K in a few ps. VASP, in r²SCAN+rVV10 without spin, then relaxed each glass's atoms and volume at 0 K. Springs kept the hot anions from pairing. So fast a quench leaves more disorder than a real glass has, and the composition may really crystallise or unmix.", "cells": 6, "density": {"method": "The volume that VASP's r²SCAN+rVV10 gave after the learned potential's quench.", "known_error": "It was 4% from the measured density (root mean square) in 45 oxide glasses and dense films.", "g_per_cm3": 3.64}, "thermal_conductivity": {"method": "Calculated by the harmonic theory of Allen and Feldman, in r²SCAN+rVV10 without spin, by our plane-wave PAW DFT code. That relaxed each cell's atoms again at its volume, to 0.003 eV/Å, and found its force constants by perturbation theory, at 500 eV and Γ. They were interpolated to 4×4×4 wavevectors, with the long-ranged forces of the Born charges. A mode's diffusivity sums its couplings to the others by the heat flux, and we gave that sum's delta function a Gaussian's standard deviation of 1.3 to 1.4 meV, which is four spacings of the lower half of the modes. The modes have Bose–Einstein statistics, and the structure is frozen at every temperature. Anharmonicity, the long free paths of sound waves, any electrons' heat and a film's interfaces are left out.", "known_error": "It usually reads low, and it failed its check on films. For about 55 bulk oxide glasses at room temperature, it gave a median 0.8 of the measured value, and 0.65 to 1.1 for eight in ten. About a quarter of those were measured as diffusivities, which we multiplied by our own heat capacities. For 19 oxide and nitride films the median was 0.8 too, but that range was 0.5 to 1.6, and it predicted the changes between one laboratory's films no better than assuming none. In–Zn and In–Ga–Zn oxides read 0.45 to 0.75, and no oxide of Hf or Zr could be checked. Other temperatures are nearly unchecked, and the cold values can be much lower still, as Si₃N₄'s was at 100 K.", "numerical_tests": "In tests on three to fourteen oxide cells each, other k-points, a higher cutoff or HSE06 moved the value at 300 K by under 2%. Twice the atoms moved Al₂O₃'s by 2%, and SiO₂'s by −1 ± 8%. VASP's force constants, with our own sum, agreed within 3% in two cells.", "at_300_k_w_per_m_k": 1.32, "its_standard_error_over_the_cells": 0.03, "by_cell_at_300_k_w_per_m_k": {"1": 1.25, "2": 1.22, "3": 1.38, "4": 1.33, "5": 1.3, "6": 1.42}, "thermal_diffusivity_at_300_k_mm2_per_s": 0.504, "by_temperature_w_per_m_k": {"100 K": 0.539, "150 K": 0.826, "200 K": 1.04, "250 K": 1.2, "300 K": 1.32, "400 K": 1.46, "500 K": 1.55, "600 K": 1.6}}, "minimum_thermal_conductivity": {"method": "Cahill and Pohl's formula, for comparison, with the speeds of sound from Voigt's averages of VASP's r²SCAN+rVV10 elastic constants. For those a learned potential proposed how the ions follow a strain.", "known_error": "For about 75 oxides and nitrides, the value at 300 K was a median 1.0 times the measured one, and 0.7 to 1.6 for eight in ten. Such cells' Young's moduli average about a fifth under the measured ones, so the speeds are probably a tenth low.", "longitudinal_and_transverse_speeds_km_per_s": [7.18, 3.83], "at_300_k_w_per_m_k": 1.3, "at_high_temperature_w_per_m_k": 1.7}, "thermodynamics": {"method": "Our harmonic sums over the same r²SCAN+rVV10 modes of our DFT code, at constant volume.", "known_error": "They weren't checked against measurements. They leave out anharmonicity, expansion, the glass transition and the configurational entropy.", "heat_capacity_j_per_g_k": {"100 K": 0.228, "150 K": 0.39, "200 K": 0.526, "250 K": 0.634, "300 K": 0.716, "400 K": 0.826, "500 K": 0.891, "600 K": 0.932}, "vibrational_entropy_at_300_k_j_per_k_and_mole_of_atoms": 15.1, "zero_point_energy_mev_per_atom": 82.2}, "vibrations": {"method": "Our sums over the same harmonic r²SCAN+rVV10 modes and Allen–Feldman diffusivities of our DFT code, with the cells pooled. A participation ratio is 1 where all atoms share a mode's energy equally.", "known_error": "They weren't checked against measurements. In four cells of various glasses, VASP's wavenumbers agreed within about 5 cm⁻¹ (root mean square). So small a cell describes the lowest band poorly, and overstates a localised mode's participation ratio.", "columns": ["per cent of the modes", "their mean diffusivity in mm²/s", "per cent of the conductivity at 300 K", "their mean participation ratio at Γ", "per cent of the infrared intensity at Γ, by the Born charges of every cell"], "by_wavenumber_per_cm": {"0 to 100": [3.4, 1.083, 10.5, 0.3, 1.0], "100 to 200": [12.8, 0.646, 22.7, 0.43, 3.8], "200 to 300": [16.5, 0.538, 22.7, 0.48, 9.7], "300 to 400": [15.4, 0.479, 17.0, 0.49, 16.3], "400 to 500": [14.0, 0.427, 11.9, 0.45, 18.8], "500 to 600": [12.1, 0.36, 7.3, 0.41, 17.6], "600 to 700": [9.6, 0.29, 3.8, 0.35, 15.8], "700 to 800": [7.3, 0.293, 2.3, 0.28, 8.8], "800 to 900": [5.8, 0.269, 1.3, 0.21, 5.3], "900 to 1000": [2.9, 0.213, 0.4, 0.09, 2.7], "1000 to 1100": [0.2, 0.09, 0.0, 0.03, 0.2]}}, "dielectric_response": {"method": "Perturbation theory in r²SCAN+rVV10 by our DFT code, on a shifted 2×2×2 mesh, with the ions' part from the harmonic modes at Γ. One soft mode can dominate that part in a cell, so these are medians over every cell.", "known_error": "These weren't themselves checked against measurements. In 356 oxide cells both constants were a median 2% above those of a method in VASP, whose static constant erred by about 25% against measured oxides. That one was 1.6 to 1.8 times too high for five of nine films with much La or Zr, and only 0.4 to 0.6 of the four highest measured constants, those of Nb₂O₅, SrTa₂O₆, LaLuO₃ and a bismuth borate.", "electronic_dielectric_constant": 4.31, "static_dielectric_constant": 22.3, "mean_born_charges_e": {"Al": 3.16, "O": -2.27, "Ti": 4.72}}, "run_times": ["r²SCAN+rVV10 relaxation, perturbation theory with a field and Allen–Feldman sums in our DFT code, 6 runs (97 to 102 atoms): 408 to 564 s each on 16 vCPUs (AMD EPYC)."]}